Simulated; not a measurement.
{"material": "amorphous HfO₂ on monolayer MoSe₂", "family": "amorphous insulators on monolayer channels", "design": {"channel": "MoSe2", "host": "Hf", "guest": null, "share": 0.3, "nitrogen": 0}, "what": "one periodic stack of amorphous HfO₂ and monolayer MoSe₂, with two interfaces", "formula": "Hf39Mo12H8O82Se24", "method": "A stack is periodic, with one perfect trigonal prismatic sheet of 12 formula units between the two faces of a film of the insulator. The film was melted and quenched alone by the learned potential PET-MAD, with every mass set to 25 u, and four hydrogens on each face, which extra anions balance (two H₂O in an oxide). Restraints kept it within 21 Å, the anions apart, and each hydrogen on an anion near its face. That potential, with D3's dispersion, laid the sheet on the film and set the stack's height. Then r²SCAN+rVV10 relaxed its atoms for up to about eight steps at Γ, and r²SCAN at one other k-point lined up the sheet and the film's middle by the potentials at their atoms. The insulator's edges are medians over 6 cells of the glass alone, which PET-MAD quenched and r²SCAN relaxed. They are from PBE0 with 1/ε∞ of exact exchange, in one snapshot of PET-MAD's zero-point and 300 K vibrations. The sheet is cut from the 2H crystal, as r²SCAN+rVV10 relaxes that. Its edges are the free sheet's in HSE06, each moved as spin–orbit coupling moves r²SCAN's. The code is our DFT code, but for the crystal, the spin–orbit shifts and the glass's ε∞, which are VASP's.", "check_against_measurements": {"summary": "This method failed its check, against 20 barriers for holes by photoemission on MoS₂ and WS₂ of one or more layers. A change of insulator was 1.31 eV off (root mean square), where 0.5 was allowed and predicting no change gives 1.28. The values were 1.0 eV off, and the worst, one each of TiO₂ and ZnO, 2.5 eV. Three changes of channel on silica were 0.95 eV off, against 0.57. Six conduction edges by internal photoemission were from 0.4 eV too low to 1.4 eV too high. These figures are from before hydrogen was tethered to the anions in the melt. The channel's gap, which the barrier for electrons subtracts, is unchecked, as are the density, the permittivity and the bonds.", "properties": {}}, "caveats": ["The barriers rest on the dipoles of the film's faces, which the potential and the assumed amount of hydrogen set, and the standard errors leave that out. The potential feels no long-range field, and nothing keeps a film unpolarised. So a stack's barriers are for the film's middle, between faces whose own can differ by 2 eV. An insulator that is grown on a sheet may meet it quite differently, and its screening of the sheet's gap isn't included.", "A stack has a gap if r²SCAN gives it over 0.3 eV at its one k-point. The others are averaged in, and the mean is unsound if they are the majority.", "By our own rule, a cell is partly crystallised if its cations' strongest Bragg peak is over half a perfect crystal's. Glassy ones have 0.15 to 0.4 of it, and some lie between.", "The hybrid's gaps of these glasses can miss those of real films by about 2 eV either way. Silica's is 9.9 eV against a measured 8.9 (Afanas'ev and Stesmans, 2000).", "The quick quench leaves defects in some films, such as molecules of water, or silicon with under four anions."], "this_stack": {"electron_barrier_ev": 1.862, "hole_barrier_ev": 2.571, "r2scan_gap_at_one_k_point_ev": 1.996}, "mean_of_all_stacks": {"electron_barrier_ev": 1.911, "hole_barrier_ev": 2.522, "percent_with_a_gap": 100.0}, "partly_crystallised": false, "strongest_bragg_peak_of_the_cations": 0.238, "closest_pair_across_without_hydrogen": {"atoms": "Se–O", "angstrom": 2.9}, "hydrogens_on_no_anion": 0, "quench_ps": 14.1, "structure_from_learned_potential": {"lattice_angstrom": [[11.46, 0.0, 0.0], [-5.73, 9.924, 0.0], [0.0, 0.0, 23.703]], "sites_fractional": [["Mo", 0.1652, 0.6678, 0.0629], ["Se", 0.8339, 0.3361, 0.9944], ["Se", 0.8334, 0.3354, 0.1344], ["Mo", 0.3343, 0.0021, 0.0641], ["Se", 0.998, 0.6683, 0.9939], ["Se", 0.0006, 0.6688, 0.134], ["Mo", 0.1672, 0.1697, 0.0646], ["Se", 0.8315, 0.8331, 0.9951], ["Se", 0.8332, 0.8357, 0.1342], ["Mo", 0.3334, 0.5022, 0.0638], ["Se", 0.0012, 0.1709, 0.995], ["Se", 0.0002, 0.169, 0.1341], ["Mo", 0.4997, 0.8349, 0.0633], ["Se", 0.1666, 0.5016, 0.9935], ["Se", 0.1675, 0.5036, 0.1336], ["Mo", 0.5014, 0.3354, 0.0651], ["Se", 0.1674, 0.0022, 0.9954], ["Se", 0.1667, 0.0018, 0.134], ["Mo", 0.6659, 0.6676, 0.0649], ["Se", 0.3357, 0.3348, 0.9949], ["Se", 0.3338, 0.3367, 0.1342], ["Mo", 0.8346, 0.0023, 0.0638], ["Se", 0.5008, 0.6683, 0.994], ["Se", 0.4987, 0.6694, 0.1338], ["Mo", 0.6677, 0.1695, 0.0642], ["Se", 0.3334, 0.8358, 0.9934], ["Se", 0.3312, 0.8333, 0.132], ["Mo", 0.8335, 0.502, 0.0646], ["Se", 0.5014, 0.1695, 0.9945], ["Se", 0.5001, 0.1675, 0.1348], ["Mo", 0.999, 0.8343, 0.0644], ["Se", 0.6668, 0.5016, 0.9951], ["Se", 0.6671, 0.5022, 0.1348], ["Mo", 0.0006, 0.3367, 0.0644], ["Se", 0.668, 0.0028, 0.9939], ["Se", 0.6676, 0.0015, 0.1327], ["O", 0.9102, 0.1984, 0.6708], ["Hf", 0.478, 0.7596, 0.618], ["O", 0.8316, 0.5835, 0.7877], ["Hf", 0.4538, 0.3002, 0.6739], ["Hf", 0.2424, 0.8562, 0.3859], ["O", 0.1883, 0.1947, 0.4401], ["Hf", 0.9975, 0.6553, 0.5755], ["O", 0.9186, 0.8017, 0.5859], ["O", 0.6013, 0.1118, 0.5772], ["O", 0.295, 0.1128, 0.6636], ["Hf", 0.2394, 0.5687, 0.3945], ["Hf", 0.1413, 0.9846, 0.6077], ["O", 0.2139, 0.0759, 0.3469], ["O", 0.4845, 0.648, 0.2908], ["Hf", 0.7785, 0.9402, 0.3942], ["O", 0.0952, 0.5719, 0.6149], ["O", 0.8178, 0.7813, 0.6974], ["Hf", 0.9684, 0.4617, 0.68], ["O", 0.0748, 0.6468, 0.7266], ["O", 0.7838, 0.1148, 0.4255], ["O", 0.8011, 0.3378, 0.7301], ["O", 0.7047, 0.0668, 0.7455], ["O", 0.0606, 0.0087, 0.5137], ["O", 0.3882, 0.8758, 0.6467], ["O", 0.565, 0.4404, 0.6049], ["Hf", 0.8354, 0.8688, 0.5235], ["O", 0.4573, 0.2381, 0.4043], ["O", 0.3077, 0.3112, 0.5294], ["Hf", 0.3477, 0.1813, 0.4843], ["O", 0.0804, 0.122, 0.6094], ["Hf", 0.4881, 0.4925, 0.5348], ["O", 0.3088, 0.4423, 0.3692], ["Hf", 0.7058, 0.8706, 0.7216], ["Hf", 0.3597, 0.3145, 0.8274], ["O", 0.1097, 0.1386, 0.7336], ["O", 0.5459, 0.3239, 0.5062], ["O", 0.6778, 0.8712, 0.4696], ["Hf", 0.7371, 0.6411, 0.6266], ["O", 0.73, 0.3039, 0.4087], ["O", 0.3283, 0.4389, 0.7809], ["Hf", 0.8127, 0.2324, 0.7943], ["O", 0.2678, 0.716, 0.3327], ["O", 0.9731, 0.4346, 0.8269], ["O", 0.4797, 0.9016, 0.2395], ["O", 0.4193, 0.2397, 0.7583], ["O", 0.8149, 0.9291, 0.7979], ["O", 0.3524, 0.294, 0.2919], ["O", 0.0455, 0.4648, 0.3899], ["Hf", 0.1797, 0.236, 0.3515], ["Hf", 0.1108, 0.2607, 0.6716], ["Hf", 0.1856, 0.5248, 0.5449], ["O", 0.2538, 0.9894, 0.4474], ["O", 0.7961, 0.5347, 0.5588], ["O", 0.6425, 0.4999, 0.3551], ["Hf", 0.3864, 0.94, 0.572], ["Hf", 0.6396, 0.4113, 0.4295], ["O", 0.5439, 0.5272, 0.4514], ["O", 0.0533, 0.3498, 0.4911], ["O", 0.8902, 0.6343, 0.2946], ["O", 0.7763, 0.2802, 0.5123], ["Hf", 0.2303, 0.0344, 0.745], ["Hf", 0.6242, 0.1105, 0.381], ["O", 0.1318, 0.358, 0.5917], ["O", 0.6867, 0.272, 0.8309], ["O", 0.9789, 0.0063, 0.8941], ["Hf", 0.7177, 0.1479, 0.6649], ["Hf", 0.0752, 0.9832, 0.426], ["O", 0.079, 0.2646, 0.2931], ["O", 0.1001, 0.414, 0.7214], ["O", 0.3228, 0.7418, 0.5478], ["O", 0.5594, 0.7336, 0.7639], ["O", 0.1018, 0.8867, 0.6815], ["O", 0.8877, 0.6011, 0.6588], ["O", 0.1676, 0.8391, 0.57], ["O", 0.5533, 0.8911, 0.549], ["O", 0.84, 0.5519, 0.4321], ["O", 0.2578, 0.6375, 0.7992], ["O", 0.5924, 0.2456, 0.6567], ["Hf", 0.9192, 0.4102, 0.4548], ["O", 0.6478, 0.9623, 0.3408], ["Hf", 0.0195, 0.0623, 0.8144], ["O", 0.3122, 0.5673, 0.4737], ["O", 0.3964, 0.578, 0.5736], ["O", 0.6539, 0.9397, 0.6519], ["O", 0.8779, 0.8377, 0.4444], ["Hf", 0.6776, 0.3298, 0.5764], ["Hf", 0.4202, 0.1715, 0.3257], ["O", 0.5996, 0.2037, 0.3116], ["Hf", 0.1511, 0.4413, 0.8055], ["Hf", 0.2737, 0.7473, 0.7322], ["O", 0.328, 0.3807, 0.6724], ["O", 0.5255, 0.996, 0.4562], ["Hf", 0.523, 0.5841, 0.3633], ["Hf", 0.7021, 0.074, 0.5092], ["O", 0.0365, 0.566, 0.5091], ["Hf", 0.0873, 0.211, 0.5307], ["O", 0.3147, 0.924, 0.7595], ["O", 0.982, 0.2201, 0.8147], ["O", 0.0419, 0.8985, 0.7845], ["O", 0.7224, 0.755, 0.3573], ["Hf", 0.4531, 0.5608, 0.7193], ["Hf", 0.8475, 0.6749, 0.3682], ["Hf", 0.9519, 0.7363, 0.7344], ["O", 0.6712, 0.6915, 0.5523], ["O", 0.8333, 0.3429, 0.6206], ["O", 0.3345, 0.0861, 0.5575], ["Hf", 0.4533, 0.7815, 0.4765], ["O", 0.472, 0.7227, 0.3939], ["O", 0.2214, 0.1202, 0.8296], ["O", 0.5494, 0.4186, 0.8466], ["O", 0.274, 0.7502, 0.4398], ["O", 0.8684, 0.0628, 0.5349], ["O", 0.5901, 0.6868, 0.657], ["O", 0.2238, 0.3653, 0.8727], ["O", 0.9772, 0.0564, 0.3766], ["Hf", 0.6649, 0.4111, 0.7868], ["O", 0.3553, 0.653, 0.6848], ["Hf", 0.4661, 0.8044, 0.3085], ["O", 0.4129, 0.9903, 0.3492], ["O", 0.05, 0.8122, 0.3796], ["O", 0.587, 0.4814, 0.7188], ["H", 0.3789, 0.3685, 0.2664], ["H", 0.5397, 0.9918, 0.227], ["H", 0.9757, 0.6617, 0.2773], ["H", 0.991, 0.2533, 0.2888], ["H", 0.037, 0.9811, 0.9131], ["H", 0.954, 0.5079, 0.824], ["H", 0.7721, 0.8599, 0.8262], ["H", 0.1651, 0.314, 0.9034]]}, "structure_after_r2scan": {"lattice_angstrom": [[11.46, 0.0, 0.0], [-5.73, 9.924, 0.0], [0.0, 0.0, 23.703]], "sites_fractional": [["Mo", 0.1708, 0.7117, 0.0712], ["Se", 0.8385, 0.3795, 0.0019], ["Se", 0.8383, 0.3786, 0.1425], ["Mo", 0.3389, 0.0453, 0.0723], ["Se", 0.0033, 0.7118, 0.0018], ["Se", 0.0054, 0.7118, 0.1422], ["Mo", 0.1717, 0.2128, 0.073], ["Se", 0.8365, 0.8764, 0.0025], ["Se", 0.838, 0.8792, 0.1427], ["Mo", 0.3387, 0.5461, 0.0725], ["Se", 0.0061, 0.2134, 0.0021], ["Se", 0.004, 0.212, 0.1424], ["Mo", 0.5046, 0.8788, 0.0716], ["Se", 0.1719, 0.5447, 0.0017], ["Se", 0.1715, 0.5463, 0.1422], ["Mo", 0.5055, 0.3785, 0.0733], ["Se", 0.1729, 0.046, 0.0035], ["Se", 0.1718, 0.0452, 0.1428], ["Mo", 0.6707, 0.7114, 0.073], ["Se", 0.3399, 0.379, 0.0032], ["Se", 0.3385, 0.3798, 0.1431], ["Mo", 0.8391, 0.0455, 0.0716], ["Se", 0.5052, 0.7116, 0.0021], ["Se", 0.5043, 0.7135, 0.1425], ["Mo", 0.6723, 0.2127, 0.0719], ["Se", 0.3381, 0.8791, 0.0013], ["Se", 0.3362, 0.877, 0.1411], ["Mo", 0.8377, 0.5452, 0.0725], ["Se", 0.5053, 0.213, 0.0023], ["Se", 0.5054, 0.2107, 0.1431], ["Mo", 0.0042, 0.8782, 0.0726], ["Se", 0.6707, 0.5448, 0.0027], ["Se", 0.672, 0.5456, 0.1434], ["Mo", 0.0049, 0.379, 0.0722], ["Se", 0.6723, 0.046, 0.0015], ["Se", 0.6729, 0.0457, 0.141], ["O", 0.9163, 0.2104, 0.6712], ["Hf", 0.4791, 0.7465, 0.6154], ["O", 0.8314, 0.5728, 0.7861], ["Hf", 0.4522, 0.2865, 0.6715], ["Hf", 0.2388, 0.8432, 0.3819], ["O", 0.1927, 0.1821, 0.435], ["Hf", 0.9943, 0.6416, 0.574], ["O", 0.9162, 0.7898, 0.5834], ["O", 0.5998, 0.0988, 0.5756], ["O", 0.2918, 0.1008, 0.6606], ["Hf", 0.2362, 0.5564, 0.3907], ["Hf", 0.1383, 0.9727, 0.6054], ["O", 0.214, 0.0595, 0.343], ["O", 0.4846, 0.6404, 0.2883], ["Hf", 0.7778, 0.9292, 0.3927], ["O", 0.0922, 0.5577, 0.6125], ["O", 0.8157, 0.7674, 0.6957], ["Hf", 0.9676, 0.44, 0.6771], ["O", 0.072, 0.6301, 0.7238], ["O", 0.7833, 0.1036, 0.4243], ["O", 0.7989, 0.3324, 0.7285], ["O", 0.7072, 0.0566, 0.7413], ["O", 0.0612, 0.0007, 0.5118], ["O", 0.3901, 0.864, 0.6448], ["O", 0.5613, 0.4256, 0.6025], ["Hf", 0.8311, 0.8549, 0.5217], ["O", 0.4594, 0.2213, 0.4007], ["O", 0.3027, 0.2968, 0.5267], ["Hf", 0.3457, 0.1674, 0.4813], ["O", 0.0726, 0.1074, 0.6095], ["Hf", 0.4848, 0.4779, 0.5318], ["O", 0.3059, 0.4304, 0.3655], ["Hf", 0.7067, 0.8594, 0.7196], ["Hf", 0.3599, 0.2985, 0.8251], ["O", 0.1101, 0.1284, 0.7323], ["O", 0.5427, 0.3128, 0.503], ["O", 0.6751, 0.859, 0.4677], ["Hf", 0.7347, 0.6268, 0.6248], ["O", 0.7296, 0.2926, 0.4051], ["O", 0.3312, 0.4263, 0.7798], ["Hf", 0.8135, 0.2228, 0.7909], ["O", 0.2641, 0.7032, 0.3293], ["O", 0.9748, 0.4234, 0.823], ["O", 0.4939, 0.9101, 0.2416], ["O", 0.4187, 0.2265, 0.755], ["O", 0.814, 0.9188, 0.797], ["O", 0.3543, 0.2827, 0.29], ["O", 0.0429, 0.4482, 0.3885], ["Hf", 0.1805, 0.2221, 0.3481], ["Hf", 0.1154, 0.2523, 0.6708], ["Hf", 0.1819, 0.5119, 0.5426], ["O", 0.2523, 0.9762, 0.4446], ["O", 0.7919, 0.5228, 0.5566], ["O", 0.6391, 0.4874, 0.353], ["Hf", 0.3831, 0.9256, 0.5702], ["Hf", 0.6375, 0.3981, 0.426], ["O", 0.5396, 0.5144, 0.4486], ["O", 0.0463, 0.3339, 0.4912], ["O", 0.8853, 0.6253, 0.2926], ["O", 0.7692, 0.2667, 0.5091], ["Hf", 0.2281, 0.0192, 0.7426], ["Hf", 0.622, 0.0979, 0.3791], ["O", 0.1326, 0.3469, 0.5908], ["O", 0.6865, 0.259, 0.8282], ["O", 0.0001, 0.0352, 0.8956], ["Hf", 0.7145, 0.1363, 0.6614], ["Hf", 0.0739, 0.9703, 0.424], ["O", 0.0786, 0.2486, 0.2902], ["O", 0.1097, 0.407, 0.7198], ["O", 0.3182, 0.7284, 0.5447], ["O", 0.5593, 0.7235, 0.7615], ["O", 0.0983, 0.8745, 0.6791], ["O", 0.8857, 0.5883, 0.656], ["O", 0.1651, 0.8258, 0.5696], ["O", 0.5484, 0.8779, 0.5468], ["O", 0.8375, 0.5393, 0.4297], ["O", 0.2575, 0.6231, 0.7974], ["O", 0.5902, 0.2312, 0.655], ["Hf", 0.916, 0.3964, 0.4526], ["O", 0.6465, 0.949, 0.3405], ["Hf", 0.0201, 0.051, 0.8128], ["O", 0.3044, 0.5534, 0.4702], ["O", 0.3944, 0.566, 0.5697], ["O", 0.6588, 0.9288, 0.6485], ["O", 0.8765, 0.8261, 0.4433], ["Hf", 0.6739, 0.3171, 0.5734], ["Hf", 0.4193, 0.1565, 0.3215], ["O", 0.5977, 0.185, 0.3074], ["Hf", 0.1524, 0.4261, 0.804], ["Hf", 0.27, 0.7289, 0.7302], ["O", 0.3282, 0.3693, 0.6707], ["O", 0.5238, 0.984, 0.4542], ["Hf", 0.5201, 0.5721, 0.3603], ["Hf", 0.6986, 0.0603, 0.5073], ["O", 0.0324, 0.553, 0.5069], ["Hf", 0.083, 0.1983, 0.5311], ["O", 0.3086, 0.906, 0.7566], ["O", 0.9827, 0.2095, 0.8094], ["O", 0.0369, 0.8852, 0.7821], ["O", 0.7199, 0.7429, 0.3565], ["Hf", 0.4538, 0.5492, 0.7179], ["Hf", 0.8448, 0.6634, 0.3663], ["Hf", 0.9511, 0.7219, 0.7318], ["O", 0.6667, 0.6785, 0.5507], ["O", 0.8288, 0.33, 0.6168], ["O", 0.3327, 0.0734, 0.5547], ["Hf", 0.4486, 0.7678, 0.4739], ["O", 0.4683, 0.7101, 0.3913], ["O", 0.222, 0.1031, 0.8255], ["O", 0.5492, 0.4046, 0.8434], ["O", 0.2719, 0.7393, 0.4362], ["O", 0.8634, 0.0482, 0.5342], ["O", 0.5884, 0.6732, 0.6549], ["O", 0.2184, 0.3397, 0.8705], ["O", 0.9767, 0.0434, 0.3747], ["Hf", 0.667, 0.3995, 0.784], ["O", 0.3551, 0.6394, 0.6819], ["Hf", 0.4646, 0.7946, 0.3069], ["O", 0.4131, 0.9757, 0.3477], ["O", 0.0459, 0.7994, 0.3785], ["O", 0.5876, 0.4698, 0.7157], ["H", 0.374, 0.3517, 0.2622], ["H", 0.5471, 0.0071, 0.245], ["H", 0.9562, 0.6373, 0.2676], ["H", 0.9923, 0.2338, 0.2785], ["H", 0.0568, 0.0119, 0.9172], ["H", 0.9588, 0.4987, 0.8203], ["H", 0.7688, 0.845, 0.8233], ["H", 0.1511, 0.2754, 0.8962]]}, "definitions": "The barrier for holes is the channel's valence edge less the insulator's, and that for electrons is the insulator's conduction edge less the channel's. By our own rule, the glass's valence edge passes over one filled level for every 20 anions, which in oxides usually puts it 0.2 to 0.7 eV under the highest, and with nitrogen can put it further. Its conduction edge passes over up to as many empty levels that are spread over fewer than ten atoms.", "run_times": ["r²SCAN and HSE06 on the channel in our DFT code, 2 runs (3 to 12 atoms): 10 to 58 s each on 16 vCPUs (AMD EPYC).", "melt, quench and vibrations of the glass with PET-MAD, 6 runs (99 atoms): 858 to 1,550 s each on 4 vCPUs (AMD EPYC, Intel Xeon).", "r²SCAN relaxation of the glass in our DFT code, 6 runs (99 atoms): 121 to 575 s each on 16 vCPUs (AMD EPYC, Intel Xeon).", "levels of the glass in our DFT code, once with HSE06 and twice with dielectric-dependent PBE0, 6 runs (99 atoms): 457 to 883 s each on 16 vCPUs (AMD EPYC, Intel Xeon).", "melt and quench of the film with PET-MAD, 16 runs (129 atoms): 1,407 to 2,046 s each on 4 vCPUs (AMD EPYC, Intel Xeon).", "relaxation of the sheet on the film with PET-MAD and D3, 16 runs (165 atoms): 597 to 823 s each on 4 vCPUs (AMD EPYC).", "r²SCAN+rVV10 relaxation of the stack in our DFT code, 16 runs (165 atoms): 107 to 408 s each on 16 vCPUs (AMD EPYC, Intel Xeon)."]}